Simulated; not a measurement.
{"formula": "Co2P2O7", "space_group": "P-1", "property": "surface energy and band edges", "of": {"face": "(0 0 1)", "termination": "2 O, with Co at 0.32 Å beneath it as cut"}, "method": {"name": "r²SCAN+U (U = 2.3 eV on Co) on a slab, with HSE06 for the band edges that are marked so", "program": "dft", "known_error": "Magnets with a gap are untested, and on ten faces of other crystals ionisation energies were on average 0.8 eV too low in r²SCAN and 0.4 eV off in HSE06, and up to 1.7 and 1.1 too low. No slab in those tests had a U."}, "notes": ["The slab was started in the crystal's magnetic order, and no other was tried at the face.", "The band edges are the crystal's own, and leave out the face's states in the gap.", "The moments are sizes, for each element's outermost atoms, however deep those lie. Each is within a sphere whose radius is about 0.4 of its atom's shortest bond, so a change in that bond at the face changes the value by that alone.", "The cut breaks 17.0 Co–O (2.08 to 2.25 Å) bonds per nm², for the two new faces together.", "The slab is bare and stoichiometric. A learned potential (PET-OMat) chose its cut and starting positions, from which r²SCAN+U relaxed it, with its middle held. A reconstruction may have been missed.", "The remaining notes are on the crystal's structure and ground state.", "The crystal's structure is within 0.1 Å of space group C2/m.", "In our tests on oxides, the gap in r²SCAN with a U missed measured ones by 0.5 eV on average, and was about as often too wide as too narrow.", "r²SCAN+U can choose the wrong magnetic order, or give one to a crystal that really has none.", "With a U, an order of the d orbitals can distort a crystal far more than it really does."], "caution": "Some of these results are doubtful; see the notes after them.", "values": {"surface_energy_J_per_m2": 0.5, "ionisation_energy_eV": 7.42, "electron_affinity_eV": 3.71, "ionisation_energy_hse06_eV": 7.95, "electron_affinity_hse06_eV": 3.08, "gap_at_face_eV": 3.56, "empty_surface_states_below_conduction_bottom_eV": 0.16, "tensile_surface_stress_averaged_over_directions_N_per_m": 2.2, "outer_atoms_move_out_from_slab_middle_A": {"O": {"least": -0.15, "greatest": 0.12}}, "moment_within_spheres_of_topmost_atoms_μB": {"Co": 2.56}, "their_moment_within_spheres_in_the_crystal_μB": {"Co": 2.63}}, "structure": {"cell": {"a": 4.496, "b": 5.278, "c": 5.306, "alpha": 103.89, "beta": 97.86, "gamma": 98.05}, "sites": [["Co", "2i", 0.4953, 0.3082, 0.6871], ["P", "2i", 0.0926, 0.7794, 0.7838], ["O", "1a", 0, 0, 0], ["O", "2i", 0.2126, 0.379, 0.376], ["O", "2i", 0.2757, 0.6174, 0.9259], ["O", "2i", 0.2803, 0.9233, 0.6241]], "relaxed_in": "r²SCAN+U (U = 2.3 eV on Co)", "starting_structure": "a calculated one from the Materials Project", "slab": {"atoms": 88, "thickness_A": 20.3, "surface_cell": {"a": 5.28, "b": 8.99, "gamma": 98.1}}}, "ground_state": {"method": "r²SCAN+U", "program": "dft", "energy_above_hull_meV_per_atom": 8, "magnetic_order": "antiferromagnetic"}, "notes_on_the_results": {"notes": ["In HSE06 the crystal and the slab may have their open shells in different states, so its band edges are less sure.", "In the slab's middle, the orbitals that have a U started from the crystal's own filling. Near its faces they went on from a thinner slab's, which had started from that too. The free atoms were slightly shaken. Some or all of the outer Co ions ended in another filling than the crystal's. The outer ions' other fillings weren't searched, and one may lie lower.", "The remaining notes are on the crystal's structure and ground state.", "The crystal's relaxation began in space group C2/m with 11 atoms in the primitive cell, and didn't keep that symmetry.", "The crystal lies 8 meV per atom above another structure of this formula, a measured one (COD 2006658) in space group P2_1/c."]}, "run_times": {"this_property": ["The learned potential PET-OMat, first guess at the structure, which DFT may not use (22 atoms): 15 s on 4 vCPUs (AMD EPYC).", "The learned potential PET-OMat, screening and relaxations of candidate slabs, 4 runs: from 2.1 min (at most 96 atoms, 1 face) to 12 min (at most 96 atoms, 12 faces) on 16 vCPUs (AMD EPYC), summing to 24 min.", "r²SCAN+U relaxation in a fixed cell, 7 runs (spin-polarised): from 45 s (22 atoms, 60 k-points, 6 steps) to 5.1 min (66 atoms, 8 k-points, cell with vacuum, 7 steps) on 16 vCPUs (AMD EPYC), summing to 22 min.", "r²SCAN+U single point, 8 runs (spin-polarised): from 12 s (22 atoms, 60 k-points) to 2.3 min (66 atoms, 12 k-points, cell with vacuum) on 16 vCPUs, summing to 7.5 min.", "r²SCAN+U single point with band energies, 2 runs (spin-polarised): 10 s (22 atoms, 40 k-points, bands at 1 k-point) and 4.7 min (88 atoms, 12 k-points, bands at 29 k-points, cell with vacuum) on 16 vCPUs (AMD EPYC).", "r²SCAN+U single point with band energies (22 atoms, 24 k-points, bands at 1 k-point, spin-polarised): 19 s on 4 vCPUs (AMD EPYC).", "HSE06 single point with band energies (22 atoms, 24 k-points, bands at 2 k-points, spin-polarised): 49 s on 16 vCPUs (AMD EPYC).", "HSE06 single point (66 atoms, 6 k-points, spin-polarised, cell with vacuum): 4.6 h on 16 vCPUs (AMD EPYC).", "Together these used 88 vCPU-hours.", "These runs were for 3 cuts of its faces together."]}}